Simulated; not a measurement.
{"material": "amorphous Ta₆₄Ti₁₃Zr₁₂Si₁₁ oxide", "family": "amorphous high-κ oxides", "design": {"base": "Ta", "second": "Zr", "second_percent": 12, "third": "Ti", "third_percent": 13, "fourth": "Si", "fourth_percent": 11, "nitrogen": 0}, "nominal_atomic_percent": {"O": 69.88, "Si": 3.31, "Ta": 19.28, "Ti": 3.92, "Zr": 3.61}, "method": "One cell of this glass, which learned potentials quenched from the melt and DFT then relaxed. One cell's values scatter about the glass's. Springs kept the hot anions from pairing. So fast a quench leaves more disorder than a real glass has, and the composition may really crystallise or unmix. VASP then calculated the cells in r²SCAN+rVV10 at one k-point, without spin. A cell counts as relaxed if no force is over 0.15 eV/Å. A learned potential proposes how the ions follow a strain or a field, and directions in which it slides are pinned. That can leave one cell's modulus a fifth too high. The moduli are Voigt's averages, an upper bound. Neighbours are counted within 1.32 times the cation's usual distance to its three nearest anions, and their means are over the cations. The mean bond length averages each kind of bond's median. The formation energy is from the elements' crystals and molecules, whose runs had their own cutoff and k-meshes, with no correction. The electrons' responses are plain r²SCAN's. The spectrum is of independent electrons on a finer mesh, with the empty bands raised by HSE06's shift. Tauc's line is fitted where α is 30,000 to 200,000 per cm, and no gap is given where it ends well below the cells' lowest transitions. The index is at 633 nm, from ε∞ in a finite field, with that spectrum's dispersion.", "check_against_measurements": {"summary": "Against measurements on dense films and bulk glasses of oxides and oxynitrides, this method's mean error, and its root-mean-square error in a change, were: density 1% low and 5% (45 cases); Young's modulus 18% low and 21% (29 cases); index 1% high and 3% (34 cases); dielectric constant κ 3% low and 37% (76 cases); Tauc gap 13% low and 23% (31 cases, and 1 with no value). Over amorphous materials of all sorts, they were 1% high and 2% for 50 bond lengths, and 1% high and 13% for 53 coordination numbers. No formation energy or thermal conductivity was compared.", "properties": {"density": {"bar": "met", "least_change_taken_as_resolved": "12%"}, "Young's modulus": {"bar": "missed, with an error in a change of 21% (23% among films), against a bar of 11% and 64% for predicting no change", "least_change_taken_as_resolved": "26%"}, "refractive index": {"bar": "missed, with an error in a change of 4.1% among films, against a bar of 3.5% and 19% for predicting no change", "least_change_taken_as_resolved": "7%"}, "dielectric constant κ": {"bar": "missed, with an error in a change of 37% (45% among films), against a bar of 15% and 90% for predicting no change", "least_change_taken_as_resolved": "57%"}, "Tauc gap": {"bar": "missed, with an error in a change of 23%, against a bar of 9% and 39% for predicting no change", "least_change_taken_as_resolved": "26%"}, "mean bond length": {"bar": "missed, with an error in a change of 2.7% among films, against a bar of 2% and 22% for predicting no change", "least_change_taken_as_resolved": "4%"}, "mean coordination number": {"bar": "missed, with an error in a change of 13% (15% among films), against a bar of 10% and 69% for predicting no change", "least_change_taken_as_resolved": "17%"}}}, "atoms_in_the_cell": {"O": 72, "Si": 4, "Ta": 20, "Ti": 4, "Zr": 3}, "density_g_per_cm3": 6.613, "youngs_modulus_gpa": 95.381, "mean_coordination": 5.452, "mean_bond_length_angstrom": 1.941, "formation_energy_ev_per_atom": -3.092, "bulk_modulus_gpa": 72.284, "shear_modulus_gpa": 37.256, "failures": [], "structure_from_the_learned_potential": {"cubic_cell_side_angstrom": 11.069, "positions_angstrom": {"O": [[7.123, 5.656, 8.903], [8.783, 8.047, 4.024], [9.952, 0.478, 9.017], [10.544, 5.996, 4.224], [2.79, 8.104, 5.377], [10.238, 4.745, 7.673], [2.048, 6.277, 0.553], [6.366, 7.332, 4.952], [4.205, 9.875, 7.531], [3.981, 2.093, 0.525], [10.843, 10.498, 2.863], [6.288, 3.299, 2.571], [6.138, 8.965, 10.635], [2.172, 9.981, 1.246], [3.982, 3.136, 3.995], [0.581, 2.976, 9.113], [3.954, 1.367, 6.06], [2.199, 10.923, 4.854], [5.431, 5.352, 4.069], [10.797, 0.638, 5.696], [9.938, 6.598, 1.611], [2.653, 8.65, 9.607], [9.184, 1.345, 3.959], [0.018, 4.228, 0.847], [4.701, 10.141, 4.469], [7.889, 11.003, 2.149], [8.263, 5.01, 4.292], [10.938, 2.245, 2.792], [1.283, 1.867, 0.65], [6.339, 8.866, 2.645], [7.214, 6.335, 2.179], [5.44, 5.597, 7.029], [11.054, 8.162, 0.014], [8.447, 6.58, 6.274], [4.178, 10.759, 10.44], [6.688, 1.588, 0.44], [8.631, 8.058, 9.738], [8.362, 2.846, 9.189], [2.011, 3.87, 2.293], [1.352, 0.095, 9.814], [10.871, 9.219, 8.439], [4.447, 4.669, 1.405], [9.458, 5.389, 10.137], [2.553, 6.514, 7.755], [6.512, 1.294, 4.227], [6.243, 3.525, 5.286], [9.757, 1.743, 0.467], [5.959, 4.009, 10.353], [2.413, 5.882, 3.863], [1.809, 10.236, 7.243], [0.905, 5.977, 9.507], [3.31, 4.699, 9.344], [1.202, 2.452, 4.799], [9.926, 3.199, 5.344], [5.151, 10.975, 1.678], [5.034, 3.123, 7.879], [4.098, 7.151, 2.303], [2.569, 3.381, 7.005], [8.1, 10.604, 10.159], [7.969, 1.172, 6.997], [7.269, 9.962, 4.869], [9.143, 9.609, 6.714], [10.293, 10.378, 0.578], [0.714, 5.694, 6.129], [6.762, 8.463, 7.417], [6.236, 0.66, 9.101], [0.253, 8.626, 5.51], [8.011, 4.199, 6.74], [0.93, 7.931, 2.973], [4.787, 6.721, 9.535], [2.952, 1.037, 2.746], [3.262, 1.287, 8.526]], "Si": [[3.718, 2.305, 7.39], [5.445, 3.724, 3.868], [0.807, 3.042, 1.664], [10.697, 1.929, 4.58]], "Ta": [[2.832, 1.672, 4.493], [6.271, 10.705, 3.429], [2.969, 5.544, 2.023], [9.811, 9.466, 9.931], [5.802, 7.187, 3.046], [11.035, 10.05, 6.615], [7.894, 8.535, 5.885], [5.127, 4.771, 8.833], [5.536, 3.023, 0.806], [2.96, 10.504, 8.927], [1.242, 7.023, 4.744], [6.745, 5.474, 5.734], [3.39, 9.817, 5.797], [0.141, 1.534, 10.126], [8.941, 6.459, 3.169], [2.797, 6.804, 9.525], [6.195, 10.863, 10.772], [9.591, 0.655, 2.03], [10.882, 5.941, 0.054], [0.577, 9.221, 1.652]], "Ti": [[8.626, 4.534, 8.669], [9.82, 5.073, 5.841], [8.05, 1.079, 8.801], [3.443, 0.396, 1.146]], "Zr": [[1.339, 4.686, 7.876], [7.904, 2.267, 5.413], [6.693, 7.694, 9.219]]}}, "structure_relaxed_by_dft": {"cubic_cell_side_angstrom": 11.033, "positions_angstrom": {"O": [[7.101, 5.653, 8.819], [8.765, 8.07, 4.004], [9.931, 0.45, 8.958], [10.506, 6.013, 4.222], [2.801, 8.094, 5.371], [10.204, 4.73, 7.658], [2.028, 6.255, 0.547], [6.349, 7.327, 4.928], [4.22, 9.821, 7.533], [3.981, 2.134, 0.501], [10.78, 10.419, 2.862], [6.307, 3.311, 2.563], [6.126, 8.923, 10.647], [2.155, 9.964, 1.248], [3.974, 3.117, 3.99], [0.595, 2.946, 9.06], [3.963, 1.288, 6.063], [2.13, 10.9, 4.854], [5.409, 5.353, 4.047], [10.741, 0.668, 5.689], [9.941, 6.578, 1.629], [2.653, 8.605, 9.603], [9.134, 1.335, 3.933], [0.017, 4.184, 0.811], [4.634, 10.158, 4.417], [7.827, 10.953, 2.106], [8.222, 5.006, 4.27], [10.9, 2.215, 2.764], [1.324, 1.831, 0.648], [6.292, 8.86, 2.629], [7.188, 6.341, 2.137], [5.381, 5.589, 6.993], [11.02, 8.113, 11.026], [8.439, 6.571, 6.243], [4.167, 10.714, 10.454], [6.707, 1.613, 0.422], [8.615, 8.011, 9.675], [8.352, 2.814, 9.154], [1.996, 3.864, 2.297], [1.352, 0.062, 9.797], [10.869, 9.166, 8.389], [4.44, 4.67, 1.425], [9.389, 5.372, 10.115], [2.522, 6.489, 7.732], [6.469, 1.325, 4.201], [6.218, 3.537, 5.275], [9.744, 1.722, 0.45], [5.979, 4.056, 10.327], [2.445, 5.834, 3.901], [1.829, 10.218, 7.234], [0.894, 5.908, 9.467], [3.288, 4.656, 9.294], [1.182, 2.474, 4.778], [9.868, 3.207, 5.305], [5.116, 11.005, 1.672], [5.067, 3.083, 7.851], [4.052, 7.169, 2.287], [2.601, 3.325, 6.946], [8.087, 10.551, 10.136], [7.899, 1.146, 6.978], [7.198, 9.956, 4.863], [9.117, 9.623, 6.693], [10.274, 10.33, 0.567], [0.713, 5.629, 6.103], [6.741, 8.432, 7.389], [6.205, 0.624, 9.101], [0.257, 8.573, 5.513], [7.981, 4.193, 6.713], [0.979, 7.874, 2.978], [4.767, 6.679, 9.512], [2.93, 1.051, 2.753], [3.277, 1.275, 8.547]], "Si": [[3.745, 2.258, 7.383], [5.431, 3.717, 3.848], [0.815, 3.019, 1.647], [10.649, 1.936, 4.555]], "Ta": [[2.809, 1.669, 4.518], [6.213, 10.698, 3.394], [2.955, 5.54, 2.04], [9.79, 9.426, 9.88], [5.766, 7.171, 3.021], [11.01, 10.03, 6.592], [7.87, 8.539, 5.853], [5.118, 4.75, 8.783], [5.557, 3.039, 0.798], [2.978, 10.441, 8.918], [1.26, 6.993, 4.751], [6.711, 5.476, 5.711], [3.38, 9.816, 5.797], [0.143, 1.505, 10.078], [8.894, 6.461, 3.162], [2.778, 6.758, 9.514], [6.172, 10.812, 10.803], [9.548, 0.636, 2.021], [10.841, 5.916, 0.041], [0.579, 9.161, 1.65]], "Ti": [[8.596, 4.507, 8.63], [9.782, 5.082, 5.823], [8.0, 1.048, 8.778], [3.357, 0.475, 1.12]], "Zr": [[1.35, 4.633, 7.836], [7.863, 2.263, 5.406], [6.674, 7.666, 9.194]]}}, "run_times": ["melt and quench on the learned potential PET-MAD-S 1.6 (with VASP's single points, to correct its pressure), 6 runs (96 to 103 atoms): 8,148 to 10,042 s each on 4 vCPUs (AMD EPYC).", "r²SCAN+rVV10 relaxation in VASP, 6 runs (96 to 103 atoms): 661 to 2,785 s each on 16 vCPUs (AMD EPYC).", "r²SCAN response to a field in VASP, 4 runs (96 to 103 atoms): 1,202 to 3,145 s each on 16 vCPUs (AMD EPYC, Intel Xeon).", "r²SCAN+rVV10 force constants in VASP, 4 runs (96 to 103 atoms): 461 to 977 s each on 16 vCPUs (AMD EPYC, Intel Xeon).", "r²SCAN+rVV10 elastic constants in VASP, 6 runs (96 to 103 atoms): 954 to 2,408 s each on 16 vCPUs (AMD EPYC).", "HSE06 levels in VASP, 4 runs (96 to 103 atoms): 200 to 429 s each on 16 vCPUs (AMD EPYC, Intel Xeon).", "r²SCAN optical spectrum in VASP, 4 runs (96 to 103 atoms): 536 to 1,456 s each on 16 vCPUs (AMD EPYC, Intel Xeon)."]}